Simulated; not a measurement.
{"formula": "MnCr2S4", "space_group": "Fd-3m", "property": "relaxed structure and ground state", "method": {"name": "LDA", "program": "dft", "in_general": "The crystal is relaxed with density functional theory in a plane-wave PAW code, using LDA, the local density approximation, with spin. DFT starts from a learned potential's guess (PET-MAD or PET-OMat) where that lies near the starting structure, and from the starting structure too where the guess goes far. A few collinear magnetic orders are tried wherever a moment survives, and the relaxation keeps the starting symmetry unless such an order lowers it. All this is at 0 K, for perfectly ordered crystals, without zero-point energy, spin–orbit coupling, a Hubbard U or long-range dispersion forces.", "caveats": ["The ground state's runs didn't search the filling of the open d or f shell, so a state of lower energy, perhaps with a gap, may have been missed.", "Its PAW files were made for PBE, and in tests two programs' LDA formation energies typically differed by 0.01 eV per atom, and by 0.02 in oxides."]}, "structure": {"origin_choice": 2, "cell": {"a": 9.691}, "sites": [["Mn", "8a", 0.125, 0.125, 0.125], ["Cr", "16d", 0.5, 0.5, 0.5], ["S", "32e", 0.2596, 0.2596, 0.2596]], "relaxed_in": "LDA", "starting_structure": "a measured one from the Crystallography Open Database", "before_relaxation": {"space_group": "Fd-3m", "origin_choice": 2, "cell": {"a": 10.11}, "sites": [["Mn", "8a", 0.125, 0.125, 0.125], ["Cr", "16d", 0.5, 0.5, 0.5], ["S", "32e", 0.2613, 0.2613, 0.2613]]}}, "values": {"volume_Å3_per_atom": 16.25, "density_g_per_cm3": 4.19, "formation_energy_eV_per_atom": -0.593, "band_gap_eV": 0.0, "magnetic_order": "ferrimagnetic", "net_spin_moment_μB_per_formula_unit": 1.0, "largest_atomic_spin_moment_μB": 3.35}, "measured": ["Measured at an unlisted temperature: a = 10.110 Å (Raccah et al., Journal of Applied Physics, 1966; COD 9012044). The relaxed volume is 11.9% smaller. In the measured cell, the relaxed fractional coordinates put every atom within 0.03 Å of its measured place."], "notes_on_the_results": {"notes": ["Relaxed MnCr₂S₄: space group Fd-3m, 14 atoms in the primitive cell, 16.25 Å³ per atom, 4.19 g/cm³", "Neighbours: Mn has 4 S at 2.26 Å [MnS₄ tetrahedron]. Cr has 6 S at 2.33 Å [CrS₆ octahedron, angles 85 to 95°]. S has 1 Mn at 2.26 Å and 3 Cr at 2.33 Å. The shortest Cr–Cr distance is 3.43 Å.", "Formation energy: −0.593 eV per atom, from α-Mn (space group I-43m), bcc Cr (space group Im-3m) and orthorhombic S₈ (space group Fddd).", "Magnetism: ferrimagnetic, with a net moment of 1.00 μB per formula unit (μ₀M = 0.102 T). Spins are parallel out to 3.43 Å, and opposed in all of the Cr–Mn pairs at 4.02 Å and in none of the Mn–Mn pairs at 4.20 Å. The moments within atomic spheres, whose radii are about 0.4 of each atom's shortest bond and so grow with it, are Mn −3.35, Cr 2.25, S −0.05 μB.", "This is the lowest state found from nine collinear starts. On the structure relaxed from parallel spins, rougher runs with fewer k-points give the states these energies in meV per Mn or Cr atom, by the share of pairs that are opposed: this order (none of Cr–Cr at 3.44 Å, all of Cr–Mn at 4.04 Å and none of Mn–Mn at 4.22 Å), −121; 2/3 of Cr–Cr at 3.44 Å, half of Cr–Mn at 4.04 Å and half of Mn–Mn at 4.22 Å, −101; half of Cr–Cr at 3.44 Å, 3/4 of Cr–Mn at 4.04 Å and none of Mn–Mn at 4.22 Å, −99; parallel, 0. With each relaxed and with the full k-points, this state lies 127 meV per Mn or Cr atom below parallel spins. The list leaves out further states, from −96 up.", "Band gap (LDA): none, as the valence and conduction bands overlap, by at least 0.04 eV. The density of states at the Fermi level, averaged over about 0.1 eV, is 0.04 per eV per atom. Its spin polarisation is 99%, in favour of the minority spin. It is a half-metal: the majority spin has a gap of 0.44 eV, with the Fermi level 0.23 eV above the gap's lower edge."]}, "run_times": {"this_calculation": ["LDA single point, 12 runs (14 atoms, spin-polarised): from 6 s (4×4×4 k-mesh) to 15 s (5×5×5 k-mesh, light settings) on 4 vCPUs (AMD EPYC), summing to 1.7 min.", "LDA single point, 2 runs (28 atoms, 108 k-points, spin-polarised): 29 s (light settings) and 60 s on 16 vCPUs (Intel Xeon).", "LDA relaxation, 3 runs (spin-polarised): from 10 s (14 atoms, 6×6×6 k-mesh, 7 steps) to 31 s (28 atoms, 36 k-points, 6 steps) on 16 vCPUs, summing to 63 s.", "LDA relaxation (14 atoms, 5×5×5 k-mesh, spin-polarised, 5 steps): 9 s on 4 vCPUs (AMD EPYC).", "LDA single point with band energies, 4 runs (14 atoms, 6×6×6 k-mesh, spin-polarised): from 10 s (bands at 19 k-points) to 12 s (bands at 31 k-points) on 4 vCPUs (AMD EPYC), summing to 43 s.", "LDA single point with band energies (14 atoms, 6×6×6 k-mesh, bands at 135 k-points, spin-polarised): 26 s on 16 vCPUs (Intel Xeon).", "Together these used 58 vCPU-minutes."]}}